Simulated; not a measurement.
{"formula": "P", "space_group": "P-1", "property": "surface energy and band edges", "of": {"face": "(-1 1 1)", "termination": "12 P, with P at 0.58 Å beneath it as cut"}, "method": {"name": "r²SCAN+rVV10 on a slab, with HSE06 for the band edges that are marked so", "program": "dft", "known_error": "In our tests on ten faces, ionisation energies were on average 0.4 eV off in HSE06 and 0.8 in r²SCAN, and up to 1.1 and 1.7 too low (MgO), and seven faces' affinities 0.3 and 0.4 eV off on average, and up to 0.9 and 1.2; the surface energy is untested."}, "notes": ["Layers, chains or molecules can stay where the learned potential left them, with forces under the limit, so the outer atoms' moves are unsure.", "The cut breaks no bond between nearest neighbours.", "The slab is bare and stoichiometric. A learned potential (PET-OMat) chose its cut and starting positions, from which r²SCAN+rVV10 relaxed it, with its middle held. A reconstruction may have been missed.", "The remaining notes are on the crystal's structure and ground state.", "The gap in r²SCAN+rVV10 is typically 20 to 30% too narrow, by our tests."], "structure": {"cell": {"a": 7.134, "b": 11.683, "c": 12.378, "alpha": 105.02, "beta": 107.14, "gamma": 96.34}, "sites": [["P", "2i", 0.0043, 0.4297, 0.3366], ["P", "2i", 0.0362, 0.9495, 0.4209], ["P", "2i", 0.0379, 0.1029, 0.3457], ["P", "2i", 0.0368, 0.4731, 0.7955], ["P", "2i", 0.0466, 0.9887, 0.8462], ["P", "2i", 0.0823, 0.4172, 0.0657], ["P", "2i", 0.1193, 0.8342, 0.9081], ["P", "2i", 0.1811, 0.27, 0.1345], ["P", "2i", 0.2306, 0.6586, 0.3328], ["P", "2i", 0.2343, 0.8273, 0.6478], ["P", "2i", 0.2421, 0.7242, 0.7733], ["P", "2i", 0.2506, 0.1858, 0.6565], ["P", "2i", 0.2574, 0.7756, 0.2233], ["P", "2i", 0.2899, 0.3689, 0.3291], ["P", "2i", 0.298, 0.2406, 0.848], ["P", "2i", 0.3635, 0.0808, 0.9055], ["P", "2i", 0.3842, 0.6705, 0.089], ["P", "2i", 0.4038, 0.4989, 0.1291], ["P", "2i", 0.4628, 0.5449, 0.3249], ["P", "2i", 0.4889, 0.9736, 0.7724], ["P", "2i", 0.4891, 0.0824, 0.65]], "relaxed_in": "r²SCAN+rVV10", "starting_structure": "a calculated one from the Materials Project", "slab": {"atoms": 126, "thickness_A": 17.6, "surface_cell": {"a": 13.0, "b": 12.33, "gamma": 97.8}}}, "values": {"surface_energy_J_per_m2": 0.14, "ionisation_energy_eV": 5.73, "electron_affinity_eV": 3.91, "ionisation_energy_hse06_eV": 5.98, "electron_affinity_hse06_eV": 3.64, "gap_at_face_eV": 1.82, "tensile_surface_stress_averaged_over_directions_N_per_m": 0.0, "outer_atoms_move_out_from_slab_middle_A": {"P": 0.02}}, "ground_state": {"method": "r²SCAN+rVV10", "program": "dft", "energy_above_hull_meV_per_atom": 0, "magnetic_order": "none"}, "run_times": {"this_property": ["The learned potential PET-OMat, first guess at the structure, which DFT may not use (42 atoms): 12 s on 4 vCPUs (Intel Xeon).", "The learned potential PET-OMat, screening and relaxations of candidate slabs, 5 runs: from 12 s (at most 128 atoms) to 13 min (at most 128 atoms, 13 faces) on 16 vCPUs, summing to 25 min.", "r²SCAN+rVV10 relaxation in a fixed cell, 4 runs (cell with vacuum): from 4.4 min (126 atoms, 4 k-points, 2 steps) to 12 min (84 atoms, 4 k-points, 11 steps) on 16 vCPUs (AMD EPYC), summing to 26 min.", "r²SCAN+rVV10 relaxation in a fixed cell, 2 runs (2 k-points, cell with vacuum): 41 min (252 atoms, 7 steps) and 76 min (168 atoms, 12 steps) on 32 vCPUs.", "r²SCAN+rVV10 single point, 10 runs: from 14 s (42 atoms, 20 k-points) to 7.7 min (168 atoms, 1 k-point, cell with vacuum) on 16 vCPUs, summing to 18 min.", "r²SCAN+rVV10 single point, 2 runs (2 k-points, cell with vacuum): 3.0 min (168 atoms) and 7.3 min (252 atoms) on 32 vCPUs (AMD EPYC).", "r²SCAN+rVV10 single point with band energies, 4 runs: from 21 s (42 atoms, 12 k-points, bands at 1 k-point) to 7.3 min (126 atoms, 4 k-points, bands at 14 k-points, cell with vacuum) on 16 vCPUs, summing to 12 min.", "r²SCAN+rVV10 single point with band energies (252 atoms, 2 k-points, bands at 10 k-points, cell with vacuum): 25 min on 32 vCPUs (AMD EPYC).", "HSE06 single point with band energies (42 atoms, 6 k-points, bands at 8 k-points): 5.9 min on 32 vCPUs (AMD EPYC).", "HSE06 single point, 2 runs (cell with vacuum): 75 s (84 atoms, 1 k-point) and 13 min (42 atoms, 4 k-points) on 16 vCPUs.", "HSE06 single point (168 atoms, 1 k-point, cell with vacuum): 15 min on 32 vCPUs (AMD EPYC).", "Together these used 118 vCPU-hours.", "These runs were for 3 cuts of its faces together."]}}